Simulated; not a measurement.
{"formula": "RhGe4", "space_group": "P3_121", "property": "plasma frequency and Fermi velocity", "method": {"name": "r²SCAN", "program": "The DFT code and BoltzTraP2 26.3.1", "known_error": "In our tests on 28 metals, its plasma frequencies missed the measured ones by 13% in the median and were mostly too high, most of all in the magnets Fe and FeSn, at 1.7 and 2.6 times the measured."}, "notes": ["BoltzTraP2 interpolated the bands from 231 irreducible k-points. The sums over the Fermi surface are at 300 K, without spin–orbit coupling. The plasma frequency is Drude's, unscreened. All electrons are taken to have one mean free path λ, which isn't calculated. Correlations that make electrons heavier are left out."], "values": {"plasma_frequency_eV": 2.33, "rms_fermi_velocity_1e5_m_per_s": 3.47, "resistivity_times_mean_free_path_1e-16_ohm_m2": 33.3, "lowest_plasma_frequency_eV": 1.93, "highest_plasma_frequency_eV": 2.97, "resistivity_times_mean_free_path_along_best_axis_1e-16_ohm_m2": 21.4, "resistivity_times_mean_free_path_along_worst_axis_1e-16_ohm_m2": 46.2}, "structure": {"cell": {"a": 6.214, "c": 7.831}, "sites": [["Rh", "3a", 0.3176, 0, "1/3"], ["Ge", "3b", 0.0708, 0, "5/6"], ["Ge", "3b", 0.613, 0, "5/6"], ["Ge", "6c", 0.2223, 0.483, 0.9478]], "relaxed_in": "r²SCAN", "starting_structure": "a calculated one from the Materials Project"}, "ground_state": {"method": "r²SCAN", "program": "dft", "energy_above_hull_meV_per_atom": 96, "magnetic_order": "none"}, "notes_on_the_results": {"notes": ["The plasma frequency is 1.93 eV in the ab plane and 2.97 along c, with a root mean square of 2.33.", "The resistivity times λ is 46.2 × 10⁻¹⁶ Ω m² in the ab plane and 21.4 along c, with a harmonic mean of 33.3."]}, "run_times": {"this_property": ["r²SCAN single point with band energies, 5 runs (15 atoms, 240 k-points): from 14 s (bands at 38 k-points) to 50 s (bands at 320 k-points) on 16 vCPUs (AMD EPYC), summing to 2.9 min.", "BoltzTraP2, band interpolation and Boltzmann transport, 3 runs (15 atoms): from 3 s (6 bands, 38 irreducible k-points) to 3 s (6 bands, 231 irreducible k-points) on 4 vCPUs (Intel Xeon), summing to 9 s.", "Together these used 46 vCPU-minutes."]}}